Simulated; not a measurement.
{"formula": "In2NbCl6", "space_group": "P2_1/c", "property": "band gap", "method": {"name": "HSE06, without phonons or spin–orbit coupling", "program": "dft", "known_error": "In our one test on a magnet of a 4d or 5d metal HSE06's gap was about 2 eV wider than the measured one, and in 44 magnetic insulators of 3d metals it missed by 0.7 eV on average."}, "notes": ["Whether the gap is direct is judged in the zone of the magnetic cell, which is twice as large as the crystal's primitive cell and folds its bands.", "HSE06 with spin–orbit coupling isn't set up here for magnets.", "Spin–orbit coupling, which is left out, may change this gap.", "An atomic sphere holds only a third to three quarters of a 4d or 5d ion's spin.", "The remaining notes are on the crystal's structure and ground state.", "r²SCAN+rVV10 can choose the wrong magnetic order, or give one to a crystal that really has none."], "caution": "The crystal's structure or ground state is in some doubt; see the notes after the results.", "structure": {"cell": {"a": 6.82, "b": 6.76, "c": 12.312, "beta": 122.67}, "sites": [["In", "4e", 0.2649, 0.0306, 0.7637], ["Nb", "2a", 0, 0, 0], ["Cl", "4e", 0.2079, -0.0023, 0.2358], ["Cl", "4e", 0.2075, 0.712, 0.0083], ["Cl", "4e", 0.3047, 0.2028, 0.0104]], "relaxed_in": "r²SCAN+rVV10", "starting_structure": "a calculated one from the Alexandria database"}, "values": {"band_gap_eV": 1.48, "gap_type": "indirect", "least_direct_gap_eV": 1.62, "band_gap_with_spin_orbit_eV": null, "sizes_of_the_largest_moments_within_atomic_spheres_μB": {"Nb": 0.62}}, "ground_state": {"method": "r²SCAN+rVV10", "program": "dft", "energy_above_hull_meV_per_atom": 47, "band_gap_eV": 0.43, "magnetic_order": "antiferromagnetic", "kind_of_order_is_decided_in_this_method": false}, "notes_on_the_results": {"notes": ["The remaining notes are on the crystal's structure and ground state.", "The crystal's relaxation moved far from the starting structure.", "The magnetic order is undecided, since the lowest states are too close to rank with confidence.", "The gap depends on the order: in r²SCAN+rVV10 and on the same k-points, another state, with a net moment of 1.0 μB per formula unit, has a gap that is 0.23 eV narrower."]}, "run_times": {"this_property": ["HSE06 single point with band energies (36 atoms, 9 k-points, bands at 7 k-points, spin-polarised): 92 s on 32 vCPUs (Intel Xeon)."]}}